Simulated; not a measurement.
{"formula": "NaCaVO4", "space_group": "Cmcm", "property": "orbital make-up of the electronic states", "method": {"name": "r²SCAN, with Löwdin's projections of the states", "program": "our DFT code", "known_error": "In our tests on 61 crystals, our DFT code and VASP agreed within 0.05 eV on a centre and 1 point on a share nine times in ten, but another choice of orbitals often changes a share by 10 to 60% of itself, and typically moves a centre by 0.1 eV, or by 0.3 for an early metal's d and 0.7 for a metal's p."}, "notes": ["Our DFT code projects the states on free atoms' orbitals, made orthogonal by Löwdin's method, and our own script averages over energy, so counts and shares are approximate.", "A shell's centre is the mean energy of the middle 80% of its filled states, over all its element's atoms, and its marks are the means around their 10% and 90% points. Its count includes its share of the bonds, so a formally empty shell has one too.", "What a shell has below the lowest energy that is counted, as in the 2s bands of N, O and F, is left out, so its count can be short.", "Energies are from the valence-band top, and states are counted down to −12 eV. A shell may have gaps between its marks, so its centre is a mean and needn't be a level. Weight in a distant band can pull a mark far out, and the centre too.", "The shares of the highest filled and the lowest empty state are means over any states that are degenerate with them. Those within 0.3 eV can differ, since a flatter band nearby can outweigh that state.", "The rest of the states lies in shells that aren't named, such as most elements' outer s, or in no orbital, as between the atoms. Most metals' empty p shells aren't projected on, so their neighbours' counts and shares take in part of that weight.", "The empty d shell of Ca is projected on for the shares, and not for the counts.", "The d shell of Ca is wide enough to take in part of the neighbours' states, so its weight in the filled states can be too high.", "The remaining notes are on the crystal's structure and ground state.", "In a chromate or an alkali metal's vanadate, the gap in r²SCAN can be too wide, as four were by 15 to 23% in our tests."], "caution": "The crystal's structure or ground state is in some doubt; see the notes after the results.", "values": {"filled_shells": {"V 3d": {"electrons_per_atom": 3.0, "centre_eV": -2.76, "lower_mark_eV": -3.2, "upper_mark_eV": -2.1}, "O 2p": {"electrons_per_atom": 5.0, "centre_eV": -1.65, "lower_mark_eV": -3.0, "upper_mark_eV": -0.3}}, "shares_within_0.3_eV_of_the_valence_band_top_percent": {"O 2p": 96, "V 3d": 1, "Ca 3d": 1, "the rest": 1}, "shares_within_0.3_eV_of_the_conduction_band_bottom_percent": {"V 3d": 69, "O 2p": 23, "Ca 3d": 4, "the rest": 4}, "shares_of_the_highest_filled_state_percent": {"O 2p": 98, "V 3d": 1, "the rest": 1}, "shares_of_the_lowest_empty_state_percent": {"V 3d": 68, "O 2p": 17, "Ca 3d": 13, "the rest": 2}}, "structure": {"cell": {"a": 5.876, "b": 9.262, "c": 7.119}, "sites": [["Na", "4c", 0, 0.3204, 0.25], ["Ca", "4a", 0, 0, 0], ["V", "4c", 0, 0.6472, 0.25], ["O", "8f", 0, 0.2469, 0.5576], ["O", "8g", 0.2396, 0.5367, 0.25]], "relaxed_in": "r²SCAN", "starting_structure": "a calculated one from the Materials Project"}, "ground_state": {"method": "r²SCAN", "program": "our DFT code", "energy_above_hull_meV_per_atom": 13, "magnetic_order": "none"}, "notes_on_the_results": {"notes": ["The remaining notes are on the crystal's structure and ground state.", "The crystal lies 13 meV per atom above another structure of this formula, one built by analogy with a form of NaCaAsO₄, in space group Pnma."]}, "run_times": {"this_property": ["Our DFT code, r²SCAN single point with density of states, 2 runs (14 atoms, 100 k-points, 968-point k-mesh for the density of states): 18 to 19 s each on 16 vCPUs (AMD EPYC).", "Of these, the runs added for the analysis of the shells (methods run: r²SCAN) used 5.1 vCPU-minutes.", "Of these, the runs added for the analysis of the band edges (methods run: r²SCAN) used 4.8 vCPU-minutes.", "A calculation may also rest on runs that weren't added for it."]}}